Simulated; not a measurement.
{"property": "capture of carriers at a defect's level", "host": "α-quartz SiO₂", "formula": "SiO2", "space_group": "P3_221", "defect": "F on a site of O next to a vacancy of O", "symbol": "F_O–v_O", "level": "(+2/+1)", "method": "Every value is calculated by DFT, and not measured, in our plane-wave PAW DFT code. Each is under its method's name: the screened hybrid HSE06; DD-r²SCAN, which is r²SCAN with a share of 1/ε∞ = 0.417 of unscreened exact exchange; the middle-range hybrid HISS; or plain r²SCAN, whose gap is too narrow. The cell has 144 sites, on r²SCAN's lattice, with one mean-value k-point and smooth cutoffs centred on 510 eV (HSE06 and HISS) and 570 eV (DD-r²SCAN and r²SCAN). Each charge's start came from a search of many sites, shapes and spins in r²SCAN and HSE06, on an earlier build. HSE06 relaxed those starts. To find two states that a downhill path joins, one charge's structure is then given the other charge and relaxed. Each method relaxed both states at those spins, and followed each along the line through the minima, with closed shells kept unpolarised. Lower electronic states were searched for at both minima's structures, and not at the other points. The points take a looser SCF tolerance than the default, which moved a test's energy by under 0.2 meV. Where the carrier leaves its orbital on the defect, the difference of the two curves is extended as a straight line. Levels have Kumagai and Oba's correction (Phys. Rev. B 89, 195205), and count from that method's own band edges. The ions beyond the cell are added, as a second vibration that a point charge displaces, to the relaxation energies, Huang–Rhys factors, light, barriers and cross-sections. Cross-sections follow Alkauskas, Yan and Van de Walle (Phys. Rev. B 90, 075202), on each method's anharmonic curves. All take HSE06's electron–phonon coupling with the bands within 26 meV of the edge, uncorrected for the cell's charge, and a point charge's Sommerfeld factor at HSE06's harmonic mean mass. That analysis is by our own code. There is no spin–orbit coupling, dispersion term, vibrational entropy or narrowing of the gap by vibrations.", "lab_check": {"result": "This kind missed most of the marks that were set before it was compared with measurements. Only its levels passed. The figures are HSE06's, mostly for Si, Ge and GaN, and no gate oxide or silicon nitride was checked.", "levels": "Passed in HSE06 and DD-r²SCAN, and missed in the other two. 55 of 57 were found, and missed by 0.13 eV on average (10% of the gap), and by up to 0.67. DD-r²SCAN's missed by 0.13, HISS's by 0.18 and r²SCAN's by 0.28. Differences within a host missed by 0.14 eV, which is 90% of their mean size, though those over 0.2 eV had the right sign in 93% of pairs. The only three in oxides (Ga₂O₃ and ZnO) were all about 0.4 eV too shallow (34 to 71% of their depth). HSE06's gaps of GaN and AlN are 8% too narrow, and the other hybrids' 5 to 16% too wide. Oxides' gaps may be further off.", "relaxation_energies": "Missed. 20 were too large by 0.17 eV on average (53% of the measured mean), as an offset and not a factor, and the other hybrids' were larger still. In GaN about 0.07 eV of that comes from how the measured ones are defined. Changes within a host were good to 28%, and those over 0.1 eV had the right sign in 96% of pairs. Ten phonon energies were 37% too low, largely as they leave out the ions beyond the cell.", "light": "Missed. All 16 energies were too low, by 0.45 eV on average (17%; DD-r²SCAN's missed by 12% and HISS's by 11%) and by up to 1.3 in ZnO, though changes over 0.2 eV within a host all had the right sign. Ten widths in GaN were within 11% on average, but their order was unreliable.", "cross_sections": "Missed badly. 30 of 44 got a value. The 16 that release under three times their relaxation energy were off by a median factor of 10, and by up to 10⁵. The other 14 were off by a median factor of about 6,000, and by up to 10¹⁰ or more, nearly all too low, as were all 7 at attractive centres.", "barriers": "Missed. The cross-sections' own had a value for only 11, which missed by 0.02 eV on average, or as much as their size. Of the 16 classical barriers on the curves, 8 were under 0.1 eV, and the rest were 0.12 to 2.3 eV. So a high barrier or a small cross-section here doesn't show that the real capture is slow."}, "known_error": "A random sample, of 69 levels of 25 defects, was repeated in HSE06 in a cell about twice as large, at one k-point. In gaps over 2 eV the levels moved by 0.3% of the gap on average, the relaxation energies by 1.5% of their mean and the barriers by 5% of theirs. In narrower gaps those were 1.3%, 7% and 27%, the last mostly in a few cases. Cross-sections typically moved under twofold, but at worst by over 10⁵ (in Ge). By the later, fuller set of those repeats, about one in nine distances between the minima, and one in seven Huang–Rhys factors, moved by 10% or more. Searching 26 crossings in all coordinates changed their barriers by about 20% of their mean, and lowered 5 by over 0.1 eV. In a small cell, VASP's HSE06 repeated 172 sums of the two relaxation energies to 0.3% of their mean in the wider gaps, and to 0.5% in the narrower. In one more it ended in another electronic state, and was 55% higher. A barrier that rests on an extended curve is rough. Searching 61 defects again, with three times the random moves, found a lower state at 7 of their 183 stable charges (4%).", "definitions": "Q is the mass-weighted distance along the straight line from the higher charge's minimum (x = 0) to the lower's (x = 1). A charge's relaxation energy is its energy at the other's structure above its own minimum. Its phonon energy is from the cell's curvature along Q about that minimum, and its Huang–Rhys factor counts the phonons in its relaxation. A barrier on the curves is the least classical energy at which the two states meet, with the carrier at its band's edge. Tunnelling or a crossing off the line can make a real activation energy far lower, and a repulsive centre's field adds to it. Marcus's is (released − λ)²/4λ, for the mean relaxation energy λ, where the two are within twofold. A capture is inverted if it releases more than the final charge's relaxation energy. Light's energies are vertical ones, between the level and that band's edge. They're given where they lie in the gap and both charges keep the carrier on the defect, and don't show that it glows. A width is at half height, for a Gaussian. It takes one vibration along the line for all those in the cell, and so is narrower than they would give wherever soft and stiff ones both take part. A cross-section is for direct capture by many phonons alone, into one final structure, and is the coefficient over √(3kT/m), with the density-of-states mass. It leaves out capture through excited or hydrogen-like states, other vibrations, Auger capture and light, so a real one can be far larger. The carrier is taken to be in its band, though many oxides trap holes by themselves. A host's atom between the sites, with an empty site beside it, has sometimes just swung aside by about 1 Å, with its bonds whole. A small v is a vacancy.", "notes_with_values_in_HSE06_unless_they_name_another_method": ["Some of these results are doubtful; see the notes after them."], "band_gap_eV": {"HSE06": 7.82, "DD-r²SCAN": 10.58, "HISS": 8.97, "r²SCAN": 6.61}, "level_above_valence_band_eV": {"HSE06": 2.41, "DD-r²SCAN": 4.29, "HISS": 3.21, "r²SCAN": 1.65}, "distance_between_the_minima_u½Å": {"HSE06": 3.67, "DD-r²SCAN": 3.85, "HISS": 3.72, "r²SCAN": 3.7}, "longest_move_of_an_atom_Å": {"HSE06": 0.56, "DD-r²SCAN": 0.58, "HISS": 0.56, "r²SCAN": 0.56}, "part_of_each_relaxation_energy_from_ions_beyond_the_cell_eV": 0.33, "states": [{"charge": 2, "net_spin_μB": 1, "structure_in_HSE06": "One Si lies between the sites, with 4 O at 1.58 to 1.81 Å. One F lies on a 2-fold site of O, with 2 Si at 1.73 to 1.80 Å. A 2-fold site of O is empty, 3.02 Å from the Si and 2.67 Å from the F. A 4-fold site of Si is empty, 1.41 Å from the Si and 3.57 Å from the F. The two empty sites are 1.62 Å apart. Those two atoms are 4.75 Å apart.", "relaxation_energy_eV": {"HSE06": 1.63, "DD-r²SCAN": 1.78, "HISS": 1.75, "r²SCAN": 1.57}, "phonon_energy_meV": {"HSE06": 38, "DD-r²SCAN": 40, "HISS": 40, "r²SCAN": 38}, "Huang_Rhys_factor": {"HSE06": 37.0, "DD-r²SCAN": 39.0, "HISS": 39.0, "r²SCAN": 36.0}}, {"charge": 1, "net_spin_μB": 0, "structure_in_HSE06": "One Si lies between the sites, with 4 O at 1.58 to 1.83 Å. One F lies on a 2-fold site of O, with 1 Si at 1.59 Å. A 2-fold site of O is empty, 3.01 Å from the Si and 2.74 Å from the F. A 4-fold site of Si is empty, 1.40 Å from the Si and 3.57 Å from the F. The two empty sites are 1.62 Å apart. Those two atoms are 4.71 Å apart.", "relaxation_energy_eV": {"HSE06": 1.91, "DD-r²SCAN": 2.0, "HISS": 1.99, "r²SCAN": 1.84}, "phonon_energy_meV": {"HSE06": 31, "DD-r²SCAN": 31, "HISS": 32, "r²SCAN": 31}, "Huang_Rhys_factor": {"HSE06": 53.0, "DD-r²SCAN": 56.0, "HISS": 55.0, "r²SCAN": 52.0}}], "electron_capture": {"reaction": "F_O–v_O(+2) + e⁻ → F_O–v_O(+1)", "centre": "attractive", "energy_released_eV": {"HSE06": 5.42, "DD-r²SCAN": 6.29, "HISS": 5.76, "r²SCAN": 4.96}, "barrier_on_the_curves_eV": {"HSE06": "over 2.5", "DD-r²SCAN": "over 2.5", "HISS": "over 2.5", "r²SCAN": "over 2.5"}, "Marcus's_barrier_eV": {"HSE06": 1.87, "DD-r²SCAN": "over 2.5", "HISS": 2.03, "r²SCAN": 1.55}, "emitted_light_eV": {"HSE06": 3.51, "DD-r²SCAN": 4.29, "HISS": 3.77, "r²SCAN": 3.12}, "its_width_at_0_K_eV": {"HSE06": 0.69, "DD-r²SCAN": 0.69, "HISS": 0.7, "r²SCAN": 0.67}, "absorbed_light_that_frees_the_carrier_eV": {"HSE06": 7.05, "DD-r²SCAN": 8.07, "HISS": 7.51, "r²SCAN": 6.53}, "doubts_on_the_cross_section": "An attractive centre often captures much faster through its hydrogen-like states.", "direct_multiphonon_cross_section_at_300_K_cm²": {"HSE06": "under 1e-24", "DD-r²SCAN": "under 1e-24", "HISS": "under 1e-24", "r²SCAN": "under 1e-24"}, "in_HSE06": {"coupling_eV_per_u½Å": 0.049, "coupling_taken_at": "F_O–v_O(+1)", "Sommerfeld_factor_at_300_K": 51.0}}, "hole_capture": {"reaction": "F_O–v_O(+1) + h⁺ → F_O–v_O(+2)", "centre": "repulsive", "energy_released_eV": {"HSE06": 2.41, "DD-r²SCAN": 4.29, "HISS": 3.21, "r²SCAN": 1.65}, "barrier_on_the_curves_eV": {"r²SCAN": 0.0}, "Marcus's_barrier_eV": {"HSE06": 0.06, "DD-r²SCAN": 0.76, "HISS": 0.24, "r²SCAN": 0.0}, "emitted_light_eV": {"HSE06": 0.77, "DD-r²SCAN": 2.51, "HISS": 1.46, "r²SCAN": 0.08}, "its_width_at_0_K_eV": {"HSE06": 0.6, "DD-r²SCAN": 0.61, "HISS": 0.62}, "absorbed_light_that_frees_the_carrier_eV": {"HSE06": 4.32, "DD-r²SCAN": 6.29, "HISS": 5.2, "r²SCAN": 3.49}, "doubts_on_the_cross_section": "A point charge overstates the repulsion of so heavy or weakly screened a carrier.", "direct_multiphonon_cross_section_at_300_K_cm²": {"HSE06": "under 1e-24", "DD-r²SCAN": "under 1e-24", "HISS": "under 1e-24"}, "in_HSE06": {"coupling_eV_per_u½Å": 0.0066, "coupling_taken_at": "F_O–v_O(+1)", "Sommerfeld_factor_at_300_K": 4.2e-10}}, "agreement_between_methods": {"the_level_lies": {"in the gap's lower half": "HSE06, DD-r²SCAN, HISS and r²SCAN"}, "the_lower_barrier_on_the_curves_is": {"the hole's": "HSE06, DD-r²SCAN, HISS and r²SCAN"}, "the_electron's_capture_is": {"inverted": "HSE06, DD-r²SCAN, HISS and r²SCAN"}, "the_hole's_capture_is": {"inverted": "HSE06, DD-r²SCAN, HISS and r²SCAN"}, "range_of_λ_among_the_hybrids_as_percent_of_its_mean": 6}, "atoms_in_HSE06": {"orbital_that_takes_the_carrier": "By Löwdin's projections at x = 0.4 and one k-point, which can make like atoms differ, it has 75% on Si2 (mostly s) and 9% on O6 (mostly p), and 1% on the half of the atoms that is furthest from the defect.", "bonds_and_near_distances_that_change_most_Å_from_+2_to_+1": ["Si2–F1 1.803 → 2.413", "Si2–Si1 4.490 → 4.218", "Si3–F1 1.726 → 1.589", "Si2–O6 1.580 → 1.664", "O5–Si2 1.576 → 1.650", "Si5–O5 1.644 → 1.605", "Si4–O6 1.641 → 1.605"], "shortest_distances_between_a_vacancy's_neighbours_Å": ["Si–Si 4.49 → 4.22 (3.06 in the perfect crystal)"], "columns": "atom | place at x = 0, in Å from the defect's middle | move to x = 1, in Å | moments at x = 0 and 1, in μB | Bader charges likewise", "nearest_atoms": ["F1 | 1.47 -2.18 -0.40 | 0.08 0.01 0.15 | 0.05 0.00 | -0.91 -0.88", "Si1 | -0.60 1.80 1.14 | 0.01 -0.02 0.00 | 0.01 0.00 | 3.33 3.33", "O1 | -0.97 2.42 -0.27 | -0.02 0.00 0.02 | 0.00 0.00 | -1.67 -1.68", "O2 | 0.92 1.37 1.21 | 0.02 0.01 0.01 | 0.00 0.00 | -1.67 -1.67", "O3 | -1.52 0.58 1.58 | 0.02 -0.01 0.04 | 0.00 0.00 | -1.67 -1.67", "Si2 | 0.43 -1.51 -1.71 | -0.43 0.34 -0.10 | 0.70 0.00 | 2.54 1.75", "Si3 | 1.99 -3.68 0.28 | 0.00 0.08 -0.01 | 0.01 0.00 | 3.35 3.36", "O4 | -0.98 3.09 2.35 | 0.00 0.00 0.01 | 0.00 0.00 | -1.70 -1.70", "O5 | -0.20 -2.84 -2.27 | -0.10 0.12 -0.03 | 0.06 0.00 | -1.66 -1.68", "O6 | 1.50 -0.84 -2.66 | -0.18 0.00 -0.12 | 0.09 0.00 | -1.65 -1.68", "Si4 | 2.03 0.53 -3.40 | -0.06 -0.05 -0.02 | 0.01 0.00 | 3.35 3.35", "Si5 | -0.35 -3.95 -3.48 | 0.01 0.09 0.04 | 0.01 0.00 | 3.35 3.35"]}, "curves_in_HSE06": {"columns": "x | Q in u½Å | the cell's energy in eV above its own minimum, of F_O–v_O(+2) | of F_O–v_O(+1). Brackets mark a point that the curve leaves out, as one charge's electrons are changing their state there or before it, and a dash one that wasn't obtained.", "points": ["-0.73 | -2.69 | 2.673 | 6.348", "-0.59 | -2.17 | 1.464 | 4.829", "-0.43 | -1.58 | 0.652 | 3.595", "-0.28 | -1.03 | 0.232 | 2.718", "0.00 | 0.00 | 0.000 | 1.577", "0.20 | 0.73 | 0.078 | 0.996", "0.40 | 1.47 | 0.272 | 0.559", "0.60 | 2.20 | 0.548 | 0.249", "0.80 | 2.94 | 0.892 | 0.063", "1.00 | 3.67 | 1.301 | 0.000", "1.30 | 4.77 | 2.039 | 0.143", "1.61 | 5.92 | 2.982 | 0.603", "1.93 | 7.08 | 4.131 | 1.400", "2.26 | 8.31 | (5.538) | 2.598"]}, "host_crystal": {"primitive_cell_Å": ["4.9192 0.0000 0.0000", "-2.4596 4.2602 0.0000", "0.0000 0.0000 5.4160"], "supercell_matrix": [[-2, 1, 0], [-2, -3, 0], [2, 1, 2]], "nearest_image_Å": 13, "means_over_directions_in_r²SCAN": {"optical_permittivity": 2.4, "static_permittivity": 4.5, "mean_longitudinal_optical_phonon_meV": 124}, "masses_of_one_band_and_valley_in_HSE06": {"electron": {"density_of_states": 0.49, "harmonic_mean": 0.49}, "hole": {"density_of_states": 4.2, "harmonic_mean": 3.0}}}, "notes_on_the_results": {"notes_with_values_in_HSE06_unless_they_name_another_method": ["F_O–v_O(+2) is never the lowest charge (a negative U), by at least 0.83 eV: +3 and +1 are equal at 1.97 eV from the valence band's edge.", "This F_O–v_O(+1) lies 1.27 eV above the lowest that was found at that charge, and so is metastable. The level between the two charges' lowest states is at 1.13 eV from the valence band's edge.", "In the search for starts this pair at +2 lay above its separated parts at every Fermi level, so there it isn't bound, and would last only while they can't move.", "A level that involves a strongly relaxed state can depend on the cell. "]}, "run_times": ["HSE06 relaxation and search for lower electronic states in our DFT code, 4 runs (143 atoms): 16 to 27 s each on one H100.", "HSE06 in our DFT code: both charges' relaxations, the points of both curves, and the searches for lower electronic states (143 atoms): 119 s on one H100.", "HSE06 relaxation of the perfect supercell, and band edges in the primitive cell, in our DFT code (144 atoms): 15 s on one H200.", "HSE06 electron–phonon couplings with the band edges in our DFT code (143 atoms): 125 s on one H100.", "DD-r²SCAN in our DFT code: both charges' relaxations, the points of both curves, and the searches for lower electronic states (143 atoms): 201 s on one H100.", "DD-r²SCAN relaxation of the perfect supercell, and band edges in the primitive cell, in our DFT code (144 atoms): 16 s on one H200.", "HISS in our DFT code: both charges' relaxations, the points of both curves, and the searches for lower electronic states (143 atoms): 165 s on one H100.", "HISS relaxation of the perfect supercell, and band edges in the primitive cell, in our DFT code (144 atoms): 24 s on one H200.", "r²SCAN in our DFT code: both charges' relaxations, the points of both curves, and the searches for lower electronic states (143 atoms): 648 s on 32 vCPUs (AMD EPYC 9755).", "r²SCAN relaxation of the perfect supercell, and band edges in the primitive cell, in our DFT code (144 atoms): 10 s on 32 vCPUs (AMD EPYC)."]}